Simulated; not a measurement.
{"formula": "Cs3Cr2Br7", "space_group": "I4/mmm", "property": "magnetocrystalline anisotropy and orbital moments", "method": {"name": "r²SCAN with spin–orbit coupling, by second variation with a local stand-in for r²SCAN's exchange–correlation kernel in the spins' response", "program": "dft", "known_error": "On 20 ferromagnetic metals in our tests, given their measured structures and orders, it had the measured easy direction for 15 and the anisotropy constant within a factor of two for 10, but another order can reverse its sign."}, "notes": ["These values belong to the calculated collinear order, which may well not be the real one, and another order would have others.", "The finest k-mesh has 1,176 points, with 214 empty bands and a smearing of 0.1 eV.", "An element's sites are numbered as they come in the structure.", "The remaining notes are on the crystal's structure and ground state.", "r²SCAN+U+rVV10 can choose the wrong magnetic order, or give one to a crystal that really has none."], "caution": "The crystal's structure or ground state is in some doubt; see the notes after the results.", "structure": {"cell": {"a": 5.327, "c": 27.876}, "sites": [["Cs", "2a", 0, 0, 0], ["Cs", "4e", 0, 0, 0.1821], ["Cr", "4e", 0, 0, 0.4049], ["Br", "2b", 0, 0, 0.5], ["Br", "4e", 0, 0, 0.3111], ["Br", "8g", 0, 0.5, 0.0934]], "relaxed_in": "r²SCAN+U+rVV10 (U = 1 eV on Cr)", "starting_structure": "a calculated one from the Alexandria database"}, "values": {"anisotropy_constant_MJ_per_m3": null}, "ground_state": {"method": "r²SCAN+U+rVV10", "program": "dft", "energy_above_hull_meV_per_atom": 19, "magnetic_order": "ferromagnetic", "kind_of_order_is_decided_in_this_method": false}, "notes_on_the_results": {"notes": ["None of the figures below is given as a value, since it is an oxide or a halide that comes out as a metal, which is often false and then spoils the anisotropy.", "Spin–orbit coupling is added to the collinear state by second variation. In r²SCAN the spin moments within atomic spheres are Cr 3.64 μB. This calculation leaves out the U, so its moments and gap differ from the ground state's. The net spin moment gives μ₀M = 0.24 T.", "The spins come out lying in the plane at right angles to c. Along c they cost 0.042 meV per magnetic atom more, so K = −0.0341 MJ/m³, to within about 0.0011 from the k-points and their smearing.", "Orbital moments within atomic spheres, in second variation, with the spins along c and then along a, and positive where parallel to the atom's spin: Br1 −0.001 and 0.004; Br2 0.000 and 0.003; Br3 0.004 and 0.002 μB.", "The remaining notes are on the crystal's structure and ground state.", "The magnetic order is undecided, since the lowest states are too close to rank with confidence.", "The Cr ions lie on a symmetry axis and, by a rough count from the net moment, may have their d level partly filled, and no run started from a Jahn–Teller distortion that alternates from ion to ion. So r²SCAN+U+rVV10 could have missed a gap that needs such a distortion, or an order of the orbitals or charges.", "The crystal comes out as a metal with its U, which suits insulators: a U favours moments, and an order of charges or orbitals that would open a gap can be missed."]}, "run_times": {"this_property": ["r²SCAN single point with force-theorem magnetic anisotropy, 2 runs (12 atoms, 147 k-points, spin-polarised): 22 s and 3.0 min (1,176-point k-mesh for the non-self-consistent bands) on 16 vCPUs.", "pymatgen, Ewald sums of magnetic dipoles: 1 s on 4 vCPUs (AMD EPYC).", "Together these used 54 vCPU-minutes."]}}